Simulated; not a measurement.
{"formula": "Au4AlP10", "space_group": "R3m", "property": "relaxed structure and formation energy", "method": {"name": "r²SCAN", "program": "our DFT code", "known_error": "On compounds other than oxides and halides in our tests, it missed measured formation enthalpies by 0.06 eV per atom and volumes by 1.6% on average. Its competing phases and elements may have used any of our builds. Put on one zero, their energies agreed within 0.13 meV per atom in nine of ten, but about one magnetic run in fifty ended in another state."}, "notes": ["A learned potential took the relaxation's first steps, and DFT finished it. No distortion of lower symmetry was looked for, except any that an order of spins or orbitals brings, so the crystal may be unstable against one.", "The values with spin–orbit coupling rest on a further run, with no atom moved. All the others leave it out. In our tests on six compounds, our DFT code and VASP differed by 0.01 eV per atom on average in the coupling's effect on the formation energy.", "The hull is built from a list of measured and predicted phases of these elements, in the same method. Most of those were relaxed by a learned potential and then loosely by DFT, which in a few left the potential's cell as it was.", "In our tests the cohesive energies of 22 transition metals missed by 0.4 eV per atom on average, and a compound carries its elements' errors in proportion.", "The states at the Fermi level are averaged over about 0.1 eV.", "A label such as Au1 counts that element's sites, in the structure's order.", "The formation energy is relative to fcc Au, fcc Al and black P (measured enthalpies usually start from red P or else from white P, which lies higher).", "Our list of phases has no other structure of this formula, so none was compared."], "values": {"formation_energy_eV_per_atom": -0.176, "energy_above_hull_meV_per_atom": 36, "cohesive_energy_eV_per_atom": 3.59, "band_gap_eV": 0.0, "states_at_fermi_level_per_eV_per_atom": 0.27, "unenhanced_sommerfeld_coefficient_mJ_per_K2_per_mol_of_atoms": 0.63, "density_g_per_cm3": 6.62, "volume_Å3_per_atom": 18.79, "magnetic_order": "none", "formation_energy_with_spin_orbit_eV_per_atom": -0.19, "band_gap_with_spin_orbit_eV": 0.0, "states_at_fermi_level_with_spin_orbit_per_eV_per_atom": 0.22, "dimensions_of_bonding": 3, "is_polar": true, "nearest_neighbours_Å": {"P–P": 2.19, "Au–P": 2.35, "Al–P": 2.56}, "neighbours": {"Au1": "4 P (1 at 2.35 and 3 at 2.36 Å) [AuP₄ tetrahedron]", "Au2": "3 P (2 at 2.47 and 1 at 2.62 Å), 1 Al at 2.67 Å and 2 Au at 2.79 Å", "Al": "3 P at 2.56 Å and 3 Au at 2.67 Å", "P1 and P4": "3 P at 2.19 Å and 1 Au at 2.35 to 2.36 Å", "P2": "2 P at 2.19 Å (106° apart), 1 Al at 2.56 Å and 1 Au at 2.62 Å", "P3": "2 P at 2.19 Å (107° apart) and 2 Au at 2.47 Å"}, "lowest_mixture_of_other_formulas": [{"formula": "Au2P3", "space_group": "C2/m", "share_of_atoms": 0.608, "formation_energy_eV_per_atom": -0.166, "structure_is_from": "the Materials Project"}, {"formula": "AuP10", "space_group": "P-1", "share_of_atoms": 0.259, "formation_energy_eV_per_atom": -0.045, "structure_is_by_analogy": true}, {"formula": "AlP", "space_group": "F-43m", "share_of_atoms": 0.133, "formation_energy_eV_per_atom": -0.746, "structure_is_from": "the Materials Project"}], "energy_above_that_mixture_meV_per_atom": 36}, "structure": {"cell": {"a": 7.303, "c": 18.31}, "sites": [["Au", "3a", 0, 0, 0], ["Au", "9b", 0.1273, 0.8727, 0.4696], ["Al", "3a", 0, 0, 0.5861], ["P", "3a", 0, 0, 0.1285], ["P", "9b", 0.1637, 0.8363, 0.3285], ["P", "9b", 0.1693, 0.8307, 0.8335], ["P", "9b", 0.1739, 0.8261, 0.953]], "relaxed_in": "r²SCAN", "before_relaxation": {"source": "a guess, made by putting other elements into another crystal's structure, and relaxing or resizing it with learned potentials", "space_group": "R3m", "cell": {"a": 7.32, "c": 18.158}, "sites": [["Au", "3a", 0, 0, 0], ["Au", "9b", 0.1294, 0.8706, 0.47], ["Al", "3a", 0, 0, 0.5881], ["P", "3a", 0, 0, 0.1305], ["P", "9b", 0.1632, 0.8368, 0.3301], ["P", "9b", 0.1707, 0.8293, 0.8345], ["P", "9b", 0.1756, 0.8244, 0.9541]]}}, "notes_on_the_results": {"notes": ["Through its 4 P, Au1 shares no corner. Through its 3 P, Au2 shares corners with 2 Au (Au–P–Au 132°) and 1 Al. Through its 3 P, Al shares corners with 3 Au.", "The relaxed crystal is itself among the listed phases, one built by analogy with a form of Cu₄SnP₁₀.", "No moments survive from a start with parallel spins."]}, "run_times": {"relaxation_and_ground_state": ["The learned potential PET-MAD, first guess at the structure, which DFT may not use (15 atoms): 9 s on 4 vCPUs (Intel Xeon).", "Our DFT code, r²SCAN single point, 3 runs (15 atoms): from 12 s (5×5×5 k-mesh, light settings) to 23 s (5×5×5 k-mesh, spin-polarised, light settings) on 4 vCPUs (AMD EPYC), summing to 54 s.", "Our DFT code, r²SCAN single point (15 atoms, 7×7×7 k-mesh): 10 s on 16 vCPUs (AMD EPYC).", "Our DFT code, r²SCAN relaxation (15 atoms, 5×5×5 k-mesh, 6 steps): 12 s on 16 vCPUs (AMD EPYC).", "Our DFT code, r²SCAN single point with band energies (15 atoms, 196 k-points, bands at 101 k-points): 17 s on 16 vCPUs (AMD EPYC).", "Our DFT code, r²SCAN single point with density of states (15 atoms, 4×4×4 k-mesh, 8×8×8 k-mesh for the density of states): 12 s on 16 vCPUs (AMD EPYC).", "Our DFT code, r²SCAN+SOC single point with density of states (15 atoms, 4×4×4 k-mesh, 8×8×8 k-mesh for the density of states): 29 s on 16 vCPUs (AMD EPYC).", "Together these used 26 vCPU-minutes."]}}